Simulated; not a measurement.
{"formula": "Mg3MoN3", "space_group": "Cmcm", "property": "electronic permittivity and Born charges", "method": {"name": "HSE06 perturbation theory, with the ions held, on the structure from r²SCAN, in its magnetic order", "program": "dft", "known_error": "In our tests of HSE06 on 15 magnetic insulators, beside four in which it gave no value or didn't finish, the electronic permittivity was typically 6% from the measured one, and no crystal's mean error was much over 10%, except in two compounds of Eu, whose values were 20 and 51% too high, but no tested crystal had a moment on a 4d or 5d metal."}, "notes": ["The remaining notes are on the crystal's structure and ground state.", "r²SCAN can choose the wrong magnetic order, or give one to a crystal that really has none."], "caution": "Some of these results are doubtful; see the notes after them.", "values": {"electronic_permittivity": null, "refractive_index": null, "principal_refractive_indices": null, "birefringence": null, "reflectance_below_the_gap": null, "electronic_polarisability_Å3_per_formula_unit": null, "electronic_permittivity_tensor": null, "born_charges_e": null}, "structure": {"cell": {"a": 8.281, "b": 9.067, "c": 4.449}, "sites": [["Mg", "4c", 0, 0.1077, 0.25], ["Mg", "8g", 0.24, 0.3799, 0.25], ["Mo", "4c", 0, 0.6603, 0.25], ["N", "4c", 0, 0.8719, 0.25], ["N", "8g", 0.2275, 0.6198, 0.25]], "relaxed_in": "r²SCAN", "starting_structure": "a guess, made by putting other elements into a known structure and scaling its cell"}, "ground_state": {"method": "r²SCAN", "program": "dft", "energy_above_hull_meV_per_atom": 217, "magnetic_order": "antiferromagnetic"}, "notes_on_the_results": {"notes": ["The field's first k-mesh was too coarse, so HSE06's response is from a finer one.", "The numbers that follow are only as calculated, and are too unsure to count as results. The response to a field didn't converge with the k-points of our usual mesh, nor with those of a finer one.", "Electronic permittivity ε∞, with the ions held: 7.83 along a, 9.31 along b and 39.36 along c, with a mean of 18.83. Well below the gap and above the vibrations, the mean gives a refractive index of 4.340, and the birefringence is 3.477.", "Born charges in e, as means over directions: Mg1 +2.92, Mg2 +2.30 (principal values +1.08, +2.75 and +3.08), Mo +0.32 (principal values −7.25, +3.42 and +4.78), N1 −3.31 (principal values −5.40, −2.85 and −1.67), N2 −2.27 (principal values −4.35, −2.40 and −0.05).", "Where the gap without exact exchange is narrow or closed, as it is here, HSE06's electronic permittivity can be far off.", "The structure's stability wasn't tested in HSE06. In r²SCAN+U a vibration at Γ is imaginary, at 47i cm⁻¹.", "The remaining notes are on the crystal's structure and ground state.", "Calculated moments can open a gap as narrow as this crystal's in one that is really a metal, as r²SCAN's do in TaSe₂, though a real gap may also be wider."]}, "run_times": {"this_property": ["HSE06 single point (14 atoms, 48 k-points, spin-polarised): 47 s on 16 vCPUs (AMD EPYC).", "HSE06 DFPT permittivity and Born charges with their ground state, 2 runs (14 atoms, spin-polarised): 74 min (48 k-points, 864-point non-uniform k-mesh for the field's response in a reduced basis, 36-point k-mesh for the exact exchange in that response) and 95 min (216 k-points) on 32 vCPUs (AMD EPYC).", "PBEsol+U single point, 5 runs (14 atoms, spin-polarised): from 9 s (32 k-points, light settings) to 30 s (216 k-points) on 4 vCPUs (AMD EPYC), summing to 72 s.", "PBEsol+U search for the lowest filling of the orbitals, 2 runs (14 atoms, 16 k-points, spin-polarised, light settings): 6 to 11 s each on 4 vCPUs (AMD EPYC).", "PBEsol+U single point with band energies (14 atoms, 216 k-points, bands at 151 k-points, spin-polarised): 21 s on 16 vCPUs (AMD EPYC).", "PBEsol+U single point with band energies (14 atoms, 216 k-points, bands at 36 k-points, spin-polarised): 33 s on 4 vCPUs (AMD EPYC).", "Together these used 90 vCPU-hours."]}}